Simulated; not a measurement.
{"formula": "Pd3Tl2S2", "space_group": "R-3m", "property": "electric field gradients and quadrupole couplings", "method": {"name": "r²SCAN", "program": "dft", "known_error": "In our tests on 74 crystals, 83 quadrupole couplings of various elements lay typically 10% from the measured ones, and within 25% four times in five, though small ones can be far off."}, "notes": ["The gradients are for atoms at rest. Vzz is the tensor's principal value of largest size. A coupling is the size of eQVzz/h, for the isotope's tabulated quadrupole moment Q (Stone, IAEA, INDC(NDS)-0833, 2021). A site's number counts its element's sites in the structure's order.", "Spin–orbit coupling is left out, which can move the gradients at and beside Tl. In our tests it moved some heavy elements' by next to nothing, and Bi's in Bi₂Se₃ by over half.", "We haven't compared a gradient at Tl1 and Tl2 with measurement, so the known error doesn't cover it."], "caution": "Some of these results are doubtful; see the notes after them.", "structure": {"cell": {"a": 5.887, "c": 14.14}, "sites": [["Pd", "9d", 0.5, 0, 0.5], ["Tl", "3a", 0, 0, 0], ["Tl", "3b", 0, 0, 0.5], ["S", "6c", 0, 0, 0.2802]], "relaxed_in": "r²SCAN", "starting_structure": "a calculated one from the Materials Project"}, "values": {"sites": {"Pd": {"Vzz_1e21_V_per_m2": null}, "Tl1": {"Vzz_1e21_V_per_m2": -45.2, "asymmetry": 0.0}, "Tl2": {"Vzz_1e21_V_per_m2": 34.9, "asymmetry": 0.0}, "S": {"Vzz_1e21_V_per_m2": -0.66, "asymmetry": 0.0, "Vzz_axis": "along c", "isotope": "33S", "quadrupole_coupling_size_MHz": 1.11, "highest_NQR_line_MHz": 0.555}}}, "ground_state": {"method": "r²SCAN", "program": "dft", "energy_above_hull_meV_per_atom": 0, "magnetic_order": "none"}, "notes_on_the_results": {"notes": ["In 10²¹ V/m², Vzz comes out as −5.07 (asymmetry 0.31) at Pd. That isn't given as a value, since it's what is left of large parts that cancel, on which our codes have disagreed.", "By Löwdin's projections, S's p orbital along the axis of Vzz holds 1.51 electrons, and the two across it 1.49 each on average. These counts move charge from anions to cations, so they compare only between sites with like neighbours, and to about 0.03 electron. In our tests an imbalance of under 0.2 electron followed the gradient poorly.", "At Tl1 and Tl2, a coarser mesh of k-points may change the gradient by up to a quarter, or by 0.04 × 10²¹ V/m² where it is small."]}, "run_times": {"this_property": ["r²SCAN single point with electric field gradients (7 atoms, 14×14×14 k-mesh): 12 s on 16 vCPUs (AMD EPYC).", "r²SCAN single point with electric field gradients (7 atoms, 11×11×11 k-mesh): 16 s on 4 vCPUs (AMD EPYC).", "r²SCAN single point (7 atoms, 676 k-points): 14 s on 4 vCPUs (AMD EPYC).", "Together these used 5.2 vCPU-minutes."]}}